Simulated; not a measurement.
{"formula": "Ba4GeBi4", "space_group": "P4_2/nmc", "property": "relaxed structure and formation energy", "method": {"name": "r²SCAN+rVV10", "program": "our DFT code"}, "notes": ["A learned potential took the relaxation's first steps, and DFT finished it. No distortion of lower symmetry was looked for, except any that an order of spins or orbitals brings, so the crystal may be unstable against one.", "The values with spin–orbit coupling rest on a further run, with no atom moved. All the others leave it out. In our tests on six compounds, our DFT code and VASP differed by 0.01 eV per atom on average in the coupling's effect on the formation energy.", "The hull is built from a list of measured and predicted phases of these elements, in the same method. Most of those were relaxed by a learned potential and then loosely by DFT, which in a few left the potential's cell as it was.", "Without spin–orbit coupling, which lowers free atoms of Tl, Pb, Bi and Po, the cohesive energy is too high.", "The formation energy is relative to bcc Ba, diamond Ge and rhombohedral Bi.", "Our list of phases has no other structure of this formula, so none was compared."], "caution": "Some of these results are doubtful; see the notes after them.", "values": {"formation_energy_eV_per_atom": -0.927, "energy_above_hull_meV_per_atom": 59, "cohesive_energy_eV_per_atom": 3.5, "band_gap_eV": 0.0, "states_at_fermi_level_per_eV_per_atom": 0.13, "unenhanced_sommerfeld_coefficient_mJ_per_K2_per_mol_of_atoms": 0.31, "density_g_per_cm3": 6.52, "volume_Å3_per_atom": 41.26, "magnetic_order": "none", "formation_energy_with_spin_orbit_eV_per_atom": -0.938, "band_gap_with_spin_orbit_eV": 0.0, "states_at_fermi_level_with_spin_orbit_per_eV_per_atom": 0.18, "dimensions_of_bonding": 3, "is_polar": false, "nearest_neighbours_Å": {"Ge–Bi": 2.8, "Ba–Ge": 3.43}, "neighbours": {"Ba": "1 Ge at 3.43 Å and 6 Bi at 3.59 to 3.71 Å", "Ge": "4 Bi at 2.80 Å and 4 Ba at 3.43 Å", "Bi": "1 Ge at 2.80 Å and 6 Ba at 3.59 to 3.71 Å"}, "lowest_mixture_of_other_formulas": [{"formula": "Ba11Bi10", "space_group": "Immm", "share_of_atoms": 0.449, "formation_energy_eV_per_atom": -1.142, "structure_is_by_analogy": true}, {"formula": "Ba2Bi3", "space_group": "Immm", "share_of_atoms": 0.385, "formation_energy_eV_per_atom": -0.952, "structure_is_from": "the Materials Project"}, {"formula": "BaGe2", "space_group": "Pnma", "share_of_atoms": 0.167, "formation_energy_eV_per_atom": -0.644, "structure_is_from": "the Materials Project"}], "energy_above_that_mixture_meV_per_atom": 59}, "structure": {"origin_choice": 2, "cell": {"a": 10.095, "c": 7.288}, "sites": [["Ba", "8g", 0.25, 0.0108, 0.5508], ["Ge", "2a", 0.75, 0.25, 0.75], ["Bi", "8g", 0.25, 0.5165, 0.0425]], "relaxed_in": "r²SCAN+rVV10", "before_relaxation": {"source": "a calculated one from the Alexandria database", "space_group": "P4_2/nmc", "origin_choice": 2, "cell": {"a": 10.224, "c": 7.389}, "sites": [["Ba", "8g", 0.25, 0.0095, 0.5503], ["Ge", "2a", 0.75, 0.25, 0.75], ["Bi", "8g", 0.25, 0.515, 0.0419]]}}, "notes_on_the_results": {"notes": ["The states at the Fermi level are averaged over about 0.1 eV. Its bands overlap so little that this average may be what gives it most of them, so they and the Sommerfeld coefficient are only rough.", "No moments survive from a start with parallel spins.", "It has no gap, as the valence and conduction bands overlap, by at least 0.11 eV.", "With spin–orbit coupling any gap is at most 0.04 eV.", "Its bands, in r²SCAN+rVV10, touch or overlap only slightly, and that functional can close a real gap."], "on_the_method": {"known_error": "On compounds with a large volume per atom in our tests, it missed measured formation enthalpies by 0.06 eV per atom and volumes by 1.7% on average. Its competing phases and elements may have used any of our builds. Put on one zero, their energies agreed within 0.13 meV per atom in nine of ten, but about one magnetic run in fifty ended in another state."}}, "run_times": {"relaxation_and_ground_state": ["The learned potential PET-MAD, first guess at the structure, which DFT may not use (18 atoms): 8 s on 4 vCPUs (AMD EPYC).", "Our DFT code, r²SCAN+rVV10 single point, 2 runs (18 atoms): 28 s (16 k-points, spin-polarised) and 29 s (54 k-points, light settings) on 4 vCPUs (Intel Xeon).", "Our DFT code, r²SCAN+rVV10 single point (18 atoms, 54 k-points, spin-polarised, light settings): 15 s on 16 vCPUs (AMD EPYC).", "Our DFT code, r²SCAN+rVV10 relaxation, 2 runs (18 atoms): 26 s (54 k-points, 6 steps) and 27 s (175 k-points, 2 steps) on 16 vCPUs (Intel Xeon).", "Our DFT code, r²SCAN+rVV10 single point with band energies, 4 runs (18 atoms, 72 k-points): from 14 s (bands at 9 k-points) to 70 s (bands at 128 k-points) on 16 vCPUs (Intel Xeon), summing to 2.3 min.", "Our DFT code, r²SCAN+rVV10 single point with density of states (18 atoms, 36 k-points, 288-point k-mesh for the density of states): 44 s on 16 vCPUs (Intel Xeon).", "Our DFT code, r²SCAN+rVV10+SOC single point with density of states (18 atoms, 36 k-points, 288-point k-mesh for the density of states): 13 min on 16 vCPUs (Intel Xeon).", "Our DFT code, r²SCAN+rVV10+SOC single point with band energies (18 atoms, 36 k-points, bands at 10 k-points): 38 s on 16 vCPUs (Intel Xeon).", "Together these used 4.8 vCPU-hours."]}}